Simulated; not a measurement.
{"formula": "Rb2AmTe3O12", "space_group": "R-3m", "property": "orbital make-up of the electronic states", "method": {"name": "r²SCAN, with Löwdin's projections of the states", "program": "our DFT code", "known_error": "In our tests on 61 crystals, our DFT code and VASP agreed within 0.05 eV on a centre and 1 point on a share nine times in ten, but another choice of orbitals often changes a share by 10 to 60% of itself, and typically moves a centre by 0.1 eV, or by 0.3 for an early metal's d and 0.7 for a metal's p."}, "notes": ["Our DFT code projects the states on free atoms' orbitals, made orthogonal by Löwdin's method, and our own script averages over energy, so counts and shares are approximate.", "A shell's centre is the mean energy of the middle 80% of its filled states, over all its element's atoms, and its marks are the means around their 10% and 90% points. Its count includes its share of the bonds, so a formally empty shell has one too.", "What a shell has below the lowest energy that is counted, as in the 2s bands of N, O and F, is left out, so its count can be short.", "Energies are from the valence-band top, and states are counted down to −12 eV, or −17 for Rb 4p and Te 5s. A shell may have gaps between its marks, so its centre is a mean and needn't be a level. Weight in a distant band can pull a mark far out, and the centre too.", "In reality the 5f states of Am are much changed by spin–orbit coupling and by correlation, which are left out, so their figures are only a rough guide.", "The shares of the highest filled and the lowest empty state are means over any states that are degenerate with them. Those within 0.3 eV can differ, since a flatter band nearby can outweigh that state.", "The rest of the states lies in shells that aren't named, such as most elements' outer s, or in no orbital, as between the atoms. Most metals' empty p shells aren't projected on, so their neighbours' counts and shares take in part of that weight.", "The d shell of Am is wide enough to take in part of the neighbours' states, so its weight in the filled states can be too high.", "These states are calculated without spin–orbit coupling, which would split Rb 4p and Te 5p.", "The remaining notes are on the crystal's structure and ground state.", "Nearly all the compounds of Am from which the hull is built are copies of like elements' compounds, so a missing competing phase is likelier than usual.", "A partly filled 5f shell has several states in r²SCAN, and a calculation can end in one that is up to 0.1 eV per atom above the lowest, with another gap and another ranking of the magnetic orders. In our tests against measurement, r²SCAN bound trivalent americium too weakly, by about 0.8 eV for each Am atom, and tetravalent by 0.4. So it can make americium divalent where it really isn't.", "r²SCAN puts the filled 5f levels of americium too high and the empty ones too low, so the real gap may be much wider than r²SCAN's, as it was by 1.5 to 2 eV in our tests of three dioxides.", "With spin–orbit coupling a gap in r²SCAN is usually too narrow, so it needn't be nearer the real one than the gap without.", "r²SCAN can choose the wrong magnetic order, or give one to a crystal that really has none."], "caution": "The crystal's structure or ground state is in some doubt; see the notes after the results.", "values": {"filled_shells": {"Rb 4p": {"electrons_per_atom": 6.0, "centre_eV": -9.85, "lower_mark_eV": -9.9, "upper_mark_eV": -9.8}, "Am 6d": {"electrons_per_atom": 1.4, "centre_eV": -3.89, "lower_mark_eV": -7.4, "upper_mark_eV": -2.0}, "Am 5f": {"electrons_per_atom": 5.9, "centre_eV": -1.08, "lower_mark_eV": -3.0, "upper_mark_eV": -0.1}, "Te 5s": {"electrons_per_atom": 0.7, "centre_eV": -10.54, "lower_mark_eV": -12.2, "upper_mark_eV": -6.5}, "Te 5p": {"electrons_per_atom": 1.2, "centre_eV": -6.53, "lower_mark_eV": -9.3, "upper_mark_eV": -4.2}, "O 2p": {"electrons_per_atom": 5.0, "centre_eV": -3.2, "lower_mark_eV": -7.0, "upper_mark_eV": -1.5}}, "shares_within_0.3_eV_of_the_valence_band_top_percent": {"Am 5f": 79, "O 2p": 17, "Te 5s": 1, "the rest": 3}, "shares_within_0.3_eV_of_the_conduction_band_bottom_percent": {"Am 5f": 70, "O 2p": 23, "Te 5s": 2, "Te 5p": 1, "the rest": 5}, "shares_of_the_highest_filled_state_percent": {"Am 5f": 81, "O 2p": 14, "the rest": 4}, "shares_of_the_lowest_empty_state_percent": {"Am 5f": 69, "O 2p": 20, "Te 5s": 3, "Te 5p": 2, "the rest": 6}}, "structure": {"cell": {"a": 7.255, "c": 19.089}, "sites": [["Rb", "6c", 0, 0, 0.3846], ["Am", "3a", 0, 0, 0], ["Te", "9d", 0.5, 0, 0.5], ["O", "18h", 0.1318, 0.8682, 0.1848], ["O", "18h", 0.1378, 0.8622, 0.93]], "relaxed_in": "r²SCAN", "starting_structure": "a guess, made by putting other elements into another crystal's structure, with its cell estimated from like compounds, by learned potentials and a fit to DFT's volumes"}, "ground_state": {"method": "r²SCAN", "program": "our DFT code", "energy_above_hull_meV_per_atom": 0, "magnetic_order": "antiferromagnetic"}, "notes_on_the_results": {"notes": ["The highest energy at which Rb 4p holds most of the states is −9.71 eV, with no empty range between that and the next filled states.", "The remaining notes are on the crystal's structure and ground state.", "The ground state's moments on americium are the spins alone, without the orbital moments that spin–orbit coupling brings. The real moments on americium, and their order, may be quite different, or they may vanish.", "The ground state's band edges weren't searched for again with spin–orbit coupling, so its gap with that may be too wide."]}, "run_times": {"this_property": ["Our DFT code, r²SCAN single point with density of states (36 atoms, 48 k-points, 384-point k-mesh for the density of states, spin-polarised): 4.5 min on 16 vCPUs (Intel Xeon)."]}}